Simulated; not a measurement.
{"formula": "MnGaTeO6", "space_group": "C2/c", "property": "magnetocrystalline anisotropy and orbital moments", "method": {"name": "r²SCAN with spin–orbit coupling, in the projected form, by second variation, without the spins' canting", "program": "dft", "known_error": "Our tests hardly cover such a crystal, and so don't give its error. r²SCAN has no unique form for spins that can tilt. On 60 random magnets with small cells, in the DFT code but with older PAW data and coarser k-meshes, the spin–orbit part in its multicollinear form, which we trust less, differed from the projected form's by a median of 21%, and had the other sign for 6."}, "notes": ["The anisotropy field is 2K/M, the magnetic hardness is √(K/μ₀M²), and the bound on the energy product is for a coercivity as large as that field.", "An element's sites are numbered as they come in the structure.", "The remaining notes are on the crystal's structure and ground state.", "In our tests on oxides, the gap in r²SCAN with a U missed measured ones by 0.5 eV on average, and was about as often too wide as too narrow.", "r²SCAN+U can choose the wrong magnetic order, or give one to a crystal that really has none.", "With a U, an order of the d orbitals can distort a crystal far more than it really does."], "caution": "Some of these results are doubtful; see the notes after them.", "values": {"anisotropy_constant_MJ_per_m3": 0.27, "anisotropy_energy_meV_per_magnetic_atom": 0.16, "easy_axis": "b", "hard_axis": "[1 0 0.44]", "direction_is_clear_of_the_known_error": null, "anisotropy_field_T": 1.4, "magnetic_hardness_parameter": 1.21, "bound_on_the_energy_product_kJ_per_m3": 47, "spin_magnetisation_T": 0.49, "orbital_moments_μB": {"spins along b": {"Mn": -0.015}, "spins along [1 0 −0.73]": {"Mn": -0.012}}}, "structure": {"cell": {"a": 4.942, "b": 8.828, "c": 8.805, "beta": 90.86}, "sites": [["Mn", "4a", 0, 0, 0], ["Ga", "4e", 0, 0.3203, 0.25], ["Te", "4e", 0, 0.6523, 0.25], ["O", "8f", 0.1614, 0.4914, 0.3694], ["O", "8f", 0.1762, 0.1542, 0.374], ["O", "8f", 0.1764, 0.1934, 0.8647]], "relaxed_in": "r²SCAN+U (U = 1.7 eV on Mn)", "starting_structure": "a calculated one from the Alexandria database"}, "ground_state": {"method": "r²SCAN+U", "program": "dft", "energy_above_hull_meV_per_atom": 80, "magnetic_order": "ferromagnetic"}, "notes_on_the_results": {"notes": ["These values may be far off, even in sign, since it is an insulator whose Mn has 4 of one spin's d orbitals, and none of the other's, over 80% full.", "Spin–orbit coupling is added to the collinear state by second variation. In r²SCAN the spin moments within atomic spheres are Mn 3.40, O3 0.03 μB. This calculation leaves out the U, so its moments and gap differ from the ground state's. Without spin–orbit coupling, and on a rough k-mesh, the gap is about 0.7 eV.", "The easiest direction comes out as b. Spins along [1 0 −0.73] cost 0.164 meV per magnetic atom more, and along [1 0 0.44], the hardest, 0.284. The barrier between the first two is K = 0.274 MJ/m³. In our tests on insulators semilocal functionals have missed by as much as this K, so which direction is easiest is in some doubt.", "In meV per magnetic atom, the energy along [1 0 −0.73] less that along b is made of +0.166 from spin–orbit coupling in second variation and −0.002 from the dipolar fields between the atoms (without a sample's shape). Half the change in each element's spin–orbit energy is Mn +0.144, Ga −0.003, Te +0.025, O +0.001. That splits what two elements cause together equally between them, and would add up to the first part if second order were exact.", "Orbital moments are means over a site's atoms, projected on orthogonalised (Löwdin) atomic orbitals, in second variation, and positive where parallel to the atom's spin.", "The dipolar part is summed over the spin density of the run without spin–orbit coupling. It leaves out each atom's field on itself, taking an atom to be all the points that lie nearest to it. With touching spheres as the atoms, it would be −0.001 meV per magnetic atom, in place of −0.002.", "In its projected form, r²SCAN sees the spin density only along the direction that is being tested, so a tilt of the spins away from that direction has no exchange field. Symmetry lets the spins cant when they lie along some of these directions. The projected form leaves out the energy of that canting, which can exceed the whole anisotropy, and reverse its sign. Second variation in the multicollinear form, which includes canting but can also give an ion a false anisotropy, above all one of spin ½, would make the whole energy along [1 0 −0.73] less that along b +0.177 meV per magnetic atom, in place of +0.164.", "The finest k-mesh has 600 points, with a smearing of 0.05 eV. The directions are compared by their free energies at that smearing. The PAW data and the cutoff, of 594 eV, are the defaults of the DFT code.", "The anisotropy is for 0 K, and includes the dipolar energy. We haven't tested the orbital moments against measurements. The anisotropy belongs to the distorted crystal, and can be quite different in space group P-31c, with which the relaxation began.", "The remaining notes are on the crystal's structure and ground state.", "The crystal's relaxation began in space group P-31c with 18 atoms in the primitive cell, and didn't keep that symmetry.", "The gap depends on the magnetic order: on the k-points of the final runs in r²SCAN+U, an order with opposed spins at +1.3 meV per Mn has a gap about 0.4 eV wider than the given order's."]}, "run_times": {"this_property": ["r²SCAN single point (18 atoms, 75 k-points, spin-polarised): 24 s on 4 vCPUs (Intel Xeon).", "NumPy and SciPy, dipolar sum over the spin density: 11 s on 4 vCPUs (Intel Xeon).", "r²SCAN single point with force-theorem magnetic anisotropy, continued from the converged state, 2 runs (18 atoms, 75 k-points, 600-point k-mesh for the non-self-consistent bands, spin-polarised): 3.0 to 4.7 min each on 4 vCPUs (Intel Xeon).", "Together these used 33 vCPU-minutes."]}}